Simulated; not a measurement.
{"formula": "FeSi2O6", "space_group": "C2/c", "property": "refractive index and optical absorption", "method": {"name": "r²SCAN+U+rVV10 by independent particles, moved to HSE06's gap, without excitons, local fields, phonons or spin–orbit coupling", "program": "dft", "known_error": "We have no test on magnets, and in our tests on 54 other crystals with direct gaps over 1.2 eV, it missed the refractive index measured below the gap by 3% on average."}, "notes": ["In a magnet one shift for all transitions is crude, and those within an ion's own shell, which colour many such crystals, are missing. Local fields would lower the index and the absorption most for light polarised perpendicular to its layers. In our tests on four layered semiconductors, that index less the one within the layers was 0.2 to 0.6 too high, so a large birefringence may be half the real one, and a small one many times too small or of the wrong sign.", "The onsets share the error of HSE06's gap. In our tests on 44 magnetic insulators of 3d metals, HSE06 missed the measured gap, mostly an edge of absorption, by 0.7 eV on average, and was usually too wide.", "Coordinates of k are in the reciprocal axes of the conventional cell.", "The remaining notes are on the crystal's structure and ground state.", "In our tests on oxides, the gap in r²SCAN with a U missed measured ones by 0.5 eV on average, and was about as often too wide as too narrow.", "r²SCAN+U+rVV10 can choose the wrong magnetic order, or give one to a crystal that really has none."], "caution": "The crystal's structure or ground state is in some doubt; see the notes after the results.", "values": {"refractive_index_at_long_wavelengths": 1.91, "electronic_permittivity": 3.64, "refractive_index_at_589_nm": 2.01, "refractive_index_at_589_nm_by_polarisation": {"along b": 1.94, "at 14° from c": 1.94, "at 19° from a": 2.14}, "birefringence_at_long_wavelengths": 0.156, "birefringence_at_589_nm": 0.205, "abbe_number": 9.3, "onset_of_direct_absorption_at_1_per_μm_eV": 2.89, "onset_above_band_gap_eV": 0.13, "onset_of_direct_absorption_at_10_per_μm_eV": 3.27, "direct_absorption_at_589_nm_per_μm": 0, "efficiency_of_an_ideal_solar_cell_0.5_μm_thick_by_direct_absorption_percent": 4.4}, "structure": {"cell": {"a": 5.144, "b": 9.06, "c": 18.385, "beta": 94.75}, "sites": [["Fe", "8f", 0.2329, 0.0783, 0.0001], ["Si", "8f", 0.1126, 0.4152, 0.6486], ["Si", "8f", 0.1275, 0.259, 0.148], ["O", "8f", 0.0586, 0.4319, 0.5596], ["O", "8f", 0.0688, 0.0508, 0.5563], ["O", "8f", 0.1474, 0.352, 0.8192], ["O", "8f", 0.15, 0.197, 0.3316], ["O", "8f", 0.1426, 0.2649, 0.0592], ["O", "8f", 0.1765, 0.4223, 0.1814]], "relaxed_in": "r²SCAN+U+rVV10 (U = 2.5 eV on Fe)", "starting_structure": "a calculated one from the Alexandria database"}, "ground_state": {"method": "r²SCAN+U+rVV10", "program": "dft", "energy_above_hull_meV_per_atom": 95, "magnetic_order": "antiferromagnetic"}, "notes_on_the_results": {"notes": ["Every transition is moved up by 1.24 eV, which makes the least direct gap 2.89 eV, as in HSE06. The band gap in HSE06 is 2.77 eV, and without phonons nothing is absorbed between the two.", "The transition across r²SCAN+U+rVV10's least direct gap, at the zone-boundary point k = (0, 1, 0), is weak: its Kane energy 2|p|²/m is 0.02 eV, as a mean over polarisations. That is summed over the 2 transitions within about 0.03 eV of the lowest. No transition at that point up to 3.0 eV higher has a mean Kane energy of 1 eV.", "The polarisations' onsets lie close together: their spread, from where one reaches 1 per μm to where all do, is 0.02 eV.", "Up to 10 eV, the mean ε₂, smoothed by 0.1 eV, has 7 peaks, of which the lowest in energy and the most prominent are 2.5 at 3.6 eV, 3.5 at 4.1 eV, 3.6 at 4.9 eV and 2.7 at 6.6 eV.", "Sunlight (AM1.5G) offers 3.4 mA/cm² above the band gap of 2.77 eV, of which a film 500 nm thick on a mirror, with no reflection at its front, absorbs 1.9 by direct transitions. With only the radiative loss of a perfect absorber with that gap, a film's efficiency would be 4.4%.", "The remaining notes are on the crystal's structure and ground state.", "In rougher runs, whose k-points may differ, another magnetic order lies only 1.8 meV per Fe above the one that is given, and has a gap in r²SCAN+U+rVV10 that is about 0.3 eV narrower."]}, "run_times": {"this_property": ["HSE06 single point with band energies (36 atoms, 16 k-points, bands at 4 k-points, spin-polarised): 1.7 min on 16 vCPUs (AMD EPYC).", "r²SCAN+U+rVV10 single point with independent-particle optics (36 atoms, 98 k-points, 237 bands, k·p interpolation between the k-points, spin-polarised): 2.9 min on 16 vCPUs (AMD EPYC).", "r²SCAN+U+rVV10 single point with independent-particle optics (36 atoms, 98 k-points, 1 k-point for the optics, 69 empty bands, spin-polarised): 2.8 min on 16 vCPUs (AMD EPYC).", "Together these used 2.0 vCPU-hours."]}}